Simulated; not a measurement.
{"formula": "EuPt4Ge12", "space_group": "Im-3", "property": "Bader charges", "method": {"name": "r²SCAN, with Bader's analysis of the density", "program": "our DFT code", "known_error": "In our tests on over 100 crystals, our DFT code's and VASP's mean charges of an element differed by 0.01 e in the median, and by about 0.3 e at most, in perchlorates, where our DFT code's match a calculation with all the electrons."}, "notes": ["A Bader charge is not an oxidation state: in a salt it's usually smaller, and in an alloy it also counts how the atoms share the space.", "Our own script averages the atoms' charges, and gives any maximum of the density on a bond between two like atoms of a non-metal or metalloid to those atoms.", "Electrons between the atoms, as in an electride, count as an atom's unless the density has a maximum there.", "The values leave out spin–orbit coupling.", "The remaining notes are on the crystal's structure and ground state.", "r²SCAN puts Eu's filled 4f levels too high, which narrows the gap of a compound of divalent Eu or closes it, and its volume can be 5% too small.", "r²SCAN can choose the wrong magnetic order in a metal."], "caution": "The crystal's structure or ground state is in some doubt; see the notes after the results.", "structure": {"cell": {"a": 8.66}, "sites": [["Eu", "2a", 0, 0, 0], ["Pt", "8c", 0.25, 0.25, 0.25], ["Ge", "24g", 0, 0.1499, 0.3541]], "relaxed_in": "r²SCAN", "starting_structure": "a calculated one from the Materials Project"}, "values": {"mean_charges_e": {"Eu": 1.44, "Pt": -0.99, "Ge": 0.21}, "mean_basin_volumes_Å3": {"Eu": 20.0, "Pt": 22.2, "Ge": 18.0}}, "ground_state": {"method": "r²SCAN", "program": "our DFT code", "energy_above_hull_meV_per_atom": 24, "magnetic_order": "antiferromagnetic"}, "notes_on_the_results": {"notes": ["The remaining notes are on the crystal's structure and ground state.", "A non-collinear magnetic order, of which none was calculated, is likely to be lower."]}, "run_times": {"this_property": ["Our DFT code, r²SCAN single point with Bader charges (34 atoms, 128 k-points, spin-polarised): 7.6 min on 16 vCPUs (AMD EPYC)."]}}